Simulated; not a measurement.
{"step": "SiFI* → SiI* + F*", "face": "CoSi(100)", "about": "Part of a network of reactions for the thermal atomic layer deposition of CoSi on itself. The slab was cut from the crystal at rev-vdW-DF2's lattice (a = 4.419 Å), and is 7.5 Å thick, with its lowest 50% of atoms held and Co and Si outermost. In rev-vdW-DF2 it had the lowest surface energy, by only 1 to 3%, of 29 endings of 6 low-index faces that aren't polar, each in its smallest cell, at chemical potentials midway between those of the film's equilibria with its two neighbouring solids. In rev-vdW-DF2's tests of this slab with Cl, CO and an adatom, a finer k-mesh than the energies' moved an energy of adsorption by up to 0.008 eV (0.5%), a wider cell (where the site was the same) by 0.005 eV (0.3%), and more held layers by 0.01 eV (0.7%), where the percentages are of those energies' mean size. The clean slab has no moment in rev-vdW-DF2, but r²SCAN+rVV10 has a magnetic state that is 20 meV an atom lower, which isn't used.", "method": "Plane-wave PAW DFT in our DFT code. rev-vdW-DF2 made the structures and vibrations, from starts that learned potentials proposed, and r²SCAN+rVV10, optB88-vdW and RPBE are single points on those structures. optB88-vdW is close kin to rev-vdW-DF2, so their agreement shows little, and RPBE has no dispersion, so it binds large fragments too weakly. A star marks what is adsorbed. Each fragment is alone in its cell on a clean face, where a film that grows is crowded and rough. Energies are electronic, with no zero-point energy unless they say so. The slab is Co48Si48, with its lowest 48 atoms held, in a cell of 1.17 nm² by 25 Å, with a dipole correction. Its k-mesh is 2×2 shifted for structures and 3×3 for energies, which are extrapolated from a Gaussian smearing of 0.2 eV. Each energy had a search for lower electronic states. rev-vdW-DF2's also tested for a magnet, and the other methods have spin only where it found one. Wavenumbers are with the slab held still, so by the reduced mass the stretch of a bond to one of its atoms is too low, by up to about half where that atom is much the lighter. Reactants and products are each at their lowest found, and apart, from runs that aren't among those timed here. Atoms count as bonded within 1.22 times the sum of their covalent radii plus 0.1 Å, and hollows of different stacking aren't told apart.", "search": "The learned potential PET-MAD began 18 scans and 40 guesses with the bonds half made, and refined the lowest, which it also tried at 24 other places. Another learned potential climbed from 32 copies of the lowest tops. DFT tried 3 of the lowest paths, and a lower one may exist. Moves between sites and conformers are taken to be faster than the step. One calculator jumped between all these structures, which is the likely cause of any warning on its trajectory's energy.", "known_errors": ["Against 15 barriers of small molecules on Ru, Rh, Ir and NiAl, derived from measurements (three are those of functionals that match molecular beams, one of them RPBE), the mean absolute error was 0.41 eV (46% of the mean size) in rev-vdW-DF2, 0.50 (55%) in r²SCAN+rVV10, 0.35 (39%) in optB88-vdW and 0.16 (18%) in RPBE. On average rev-vdW-DF2 put the 7 from the gas 0.56 eV (77%) too low, the 5 splittings on the surface 0.29 eV (31%) too low and the 3 recombinations 0.28 eV (22%) too high. In rev-vdW-DF2, 29 differences between them of over 0.2 eV (0.87 on average) were 58% off, and 86% had the right sign. So rev-vdW-DF2 missed our pass mark (0.2 eV and 25%, with differences under 50% off and 85% right in sign). RPBE met it. Trends between faces are barely tested. No measured case had a halogen, a precursor or a large ligand, or was on Mo or a silicide.", "A random 162 steps were searched again on PET-MAD alone, about three times as hard and from another seed. In rev-vdW-DF2 its top was over 0.1 eV lower (about 14% of a typical barrier) in 24, and that much higher in 11. Only 10 of the lower ones were converged saddles that lead to the products, and those were at most 0.5 eV lower.", "As a test of the program alone, VASP made r²SCAN+rVV10 single points on the same structures for 1099 steps of smaller fragments without spin. Its barriers differed from our DFT code's by a mean 0.004 eV (0.6% of their mean size), and by at most 0.03."], "outcome": "The top is a saddle that was converged on DFT's forces, with a negative curvature along its mode. DFT relaxations from its two sides gave the structures before and after it. Those could stop at 0.05 eV/Å, so either may be a shelf and no true minimum.", "top_above_the_reactants_eV": {"rev-vdW-DF2": 0.72, "r²SCAN+rVV10": 0.81, "optB88-vdW": 0.72, "RPBE": 0.79, "range": "0.09 eV, 12% of their mean size (0.09 eV without RPBE)"}, "reaction_energy_eV": {"rev-vdW-DF2": 0.17, "r²SCAN+rVV10": 0.22, "optB88-vdW": 0.14, "RPBE": 0.17, "range": "0.08 eV, 46% of their mean size (0.08 eV without RPBE)", "signs": "agree"}, "rates": {"about": "By transition-state theory, at kT/h over the highest in free energy of the top and the two sides, with no tunnelling, diffusion or count of equivalent paths. Where two fragments meet, a constant is per site, and is to be multiplied by both coverages. The adsorbate's atoms vibrate harmonically on a rigid slab, with imaginary modes and those under 50 cm⁻¹ raised to that, which understates the entropy of what is loosely bound.", "°C": [200, 300, 400], "forward": {"rev-vdW-DF2_zero_point_change_to_the_top_eV": -0.03, "rev-vdW-DF2_prefactor_over_the_top_at_300_°C_per_s": "3.5e+12", "log10_rate_constant_per_s": {"rev-vdW-DF2": [5.1, 6.4, 7.4], "r²SCAN+rVV10": [4.2, 5.7, 6.7], "optB88-vdW": [5.1, 6.5, 7.4], "RPBE": [4.4, 5.9, 6.9], "range": [0.9, 0.8, 0.7], "range_without_RPBE": [0.9, 0.8, 0.7]}}, "backward": {"rev-vdW-DF2_zero_point_change_to_the_top_eV": -0.01, "rev-vdW-DF2_prefactor_over_the_top_at_300_°C_per_s": "2.3e+12", "log10_rate_constant_per_s": {"rev-vdW-DF2": [6.6, 7.6, 8.3], "r²SCAN+rVV10": [6.2, 7.3, 8.0], "optB88-vdW": [6.3, 7.3, 8.1], "RPBE": [5.8, 7.0, 7.8], "range": [0.8, 0.6, 0.5], "range_without_RPBE": [0.4, 0.3, 0.3]}}}, "in_rev-vdW-DF2": {"apart": {"SiFI*": "Si to 2 Co and 2 Si; I to 1 Co and 1 Si", "F*": "F to 1 Si", "SiI*": "Si to 2 Co and 3 Si; I to 1 Co"}, "along_the_path": {"before": {"eV_against_the_top_on_the_structures_mesh": -0.64, "parting_F1–Si2_Å": 1.62, "bonded": "Si to 2 Co and 2 Si; I to 1 Co"}, "top": {"eV_against_the_top_on_the_structures_mesh": 0.0, "parting_F1–Si2_Å": 2.04, "bonded": "F to 1 Si; Si to 2 Co and 3 Si; I to 1 Co"}, "after": {"eV_against_the_top_on_the_structures_mesh": -0.18, "parting_F1–Si2_Å": 2.89, "bonded": "F to 1 Si; Si to 2 Co and 2 Si; I to 1 Co"}}, "at_the_top": {"bonds_to_the_slab_Å": {"F1–Si(s)": [1.83], "Si2–Co(s)": [2.27, 2.29], "Si2–Si(s)": [2.56, 2.86, 2.89], "I3–Co(s)": [2.61]}, "own_bonds_Å": {"F1–Si2": 2.04, "Si2–I3": 2.66}, "bader_charge_e": -0.39, "bader_charges_e": {"F1": -0.88, "Si2": 0.77, "I3": -0.27}, "work_function_eV": {"clean": 4.79, "with_it": 4.81}, "d_band_centre_of_the_bonded_atoms_when_clean_eV": -1.15, "largest_move_of_a_slab_atom_Å": 0.2, "wavenumbers_cm-1": "154i 41 63 95 159 202 204 305 386", "structure_Å": "F1 0.00 0.00 1.82; Si2 -1.09 -1.67 1.35; I3 -3.19 -0.60 2.59; Si(s) 0.34 0.51 0.09; Co(s) -1.27 -1.05 -0.86; Si(s) 0.88 -1.99 -0.70; Si(s) -2.90 -2.72 -0.11; Co(s) -0.71 -3.50 0.05; Co(s) -3.77 -0.55 0.04"}}, "run_times": ["a search for a fragment's poses with the learned potential PET-MAD (99 atoms): 637 s on 16 vCPUs (Intel Xeon).", "a search for a step's saddles with the learned potential PET-MAD (99 atoms): 1,863 s on 16 vCPUs (Intel Xeon).", "rev-vdW-DF2 search for a saddle and its ends in our DFT code, with the learned potential PET-MAD choosing the steps, 2 runs (99 atoms): 323 to 713 s each on 16 vCPUs (AMD EPYC, Intel Xeon).", "rev-vdW-DF2 relaxation of a slab in our DFT code (96 atoms): 26 s on 16 vCPUs (AMD EPYC).", "rev-vdW-DF2 single point on a slab in our DFT code, with a search for lower electronic states, 3 runs (96 to 99 atoms): 18 to 572 s each on 16 vCPUs (AMD EPYC).", "r²SCAN+rVV10 single point on a slab in our DFT code, with a search for lower electronic states, 2 runs (96 to 99 atoms): 173 to 381 s each on 16 vCPUs (AMD EPYC, Intel Xeon).", "optB88-vdW single point on a slab in our DFT code, with a search for lower electronic states, 2 runs (96 to 99 atoms): 42 to 69 s each on 16 vCPUs (AMD EPYC, Intel Xeon).", "RPBE single point on a slab in our DFT code, with a search for lower electronic states, 2 runs (96 to 99 atoms): 36 to 66 s each on 16 vCPUs (AMD EPYC, Intel Xeon).", "searches for saddles and their ends with a learned potential, and not DFT (99 atoms): 23 s on one shared H100.", "rev-vdW-DF2 force constants of an adsorbate by finite differences in our DFT code (99 atoms): 813 s on 16 vCPUs (Intel Xeon)."]}